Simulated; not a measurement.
{"formula": "V3Pd12Al", "space_group": "P4/mmm", "property": "magnetic ground state among collinear orders", "method": {"name": "r²SCAN", "program": "dft", "known_error": "On metals of V to Ni other than oxides and halides in our tests, it told rightly whether a magnet has a net moment or is an antiferromagnet in 82 of 96, made strong magnets' net moments 14% too large on average, and gave moments to 13 of 22 that have no magnetic order. Its competing phases and elements may have used any of our builds. Put on one zero, their energies agreed within 0.13 meV per atom in nine of ten, but about one magnetic run in fifty ended in another state."}, "notes": ["The moments are spins alone, and a site's is that within a sphere whose radius is about 0.4 of its atom's shortest bond.", "A label such as V1 counts that element's sites, in the structure's order.", "Plain r²SCAN's moments in the antiferromagnetic metals that we tested were about right where the measured ones are large, but 1 to 2 μB too high where those are about 2 μB or less. Plain r²SCAN also gives moments, small or large, to many metals that have no magnetic order."], "caution": "Some of these results are doubtful; see the notes after them.", "structure": {"cell": {"a": 3.872, "c": 15.552}, "sites": [["V", "1a", 0, 0, 0], ["V", "2g", 0, 0, 0.2519], ["Pd", "1c", 0.5, 0.5, 0], ["Pd", "1d", 0.5, 0.5, 0.5], ["Pd", "2h", 0.5, 0.5, 0.2504], ["Pd", "4i", 0, 0.5, 0.1257], ["Pd", "4i", 0, 0.5, 0.3746], ["Al", "1b", 0, 0, 0.5]], "relaxed_in": "r²SCAN", "starting_structure": "a calculated one from the Alexandria database"}, "values": {"magnetic_order": "antiferromagnetic", "kind_of_order_is_decided_in_this_method": true, "net_moment_μB_per_formula_unit": 0.0, "site_moments_μB": {"V1": [1.9, -1.9], "V2": [1.71, -1.71]}, "list_of_orders": [{"order": "the ground state's order (spins opposed in all of the V1–V1 pairs at 3.87 Å, all of the V1–V2 pairs at 3.92 Å and all of the V2–V2 pairs at 7.70 Å)", "energy_meV_per_magnetic_atom": -62}, {"order": "spins opposed in all of the V1–V1 pairs at 3.87 Å, all of the V1–V2 pairs at 3.92 Å and none of the V2–V2 pairs at 7.70 Å", "energy_meV_per_magnetic_atom": -62}, {"order": "spins opposed in none of the V1–V1 pairs at 3.87 Å, all of the V1–V2 pairs at 3.92 Å and all of the V2–V2 pairs at 7.70 Å", "energy_meV_per_magnetic_atom": -42}, {"order": "parallel spins", "energy_meV_per_magnetic_atom": 0}]}, "ground_state": {"method": "r²SCAN", "program": "dft", "energy_above_hull_meV_per_atom": 4}, "notes_on_the_results": {"notes": ["By their coarse meshes of k-points, the list's energies can be several meV off.", "Spins are opposed in all of the V1–V1 pairs at 3.87 Å and in all of the V2–V2 pairs at 3.87 Å.", "This is the lowest state found from 14 collinear starts. The list's distances and energies, per V, are from rougher runs with fewer k-points, on the structure relaxed from parallel spins. With the two compared states relaxed and with the full k-points, this state lies 58 meV per V below parallel spins. The list leaves out further states, from −37 up."]}}